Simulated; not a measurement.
{"formula": "HfSiSe0.25S0.75", "space_group": "P4/nmm", "property": "random alloy", "of": {"alloy": "HfSiSe1-xSx", "x": 0.75}, "method": {"name": "r²SCAN+rVV10 on a special quasirandom cell of 60 atoms, at 0 K and without the entropy of mixing", "program": "The DFT code, and icet 4.0 for the arrangement", "known_error": "We have no test on such alloys, and in our tests on eight alloys of two metals, the mixing energy missed the measured or fitted one by 17 meV per atom on average, and by 48 in Cu–Au."}, "notes": ["Neither end member was found to have moments, and the cell was calculated without spin."], "values": {"mixing_energy_meV_per_atom": 7.4, "interaction_parameter_eV_per_shared_site": 0.119, "formation_energy_eV_per_atom": -1.252, "density_g_per_cm3": 8.22, "volume_Å3_per_atom": 16.86, "volume_above_vegards_law_percent": 0.0}, "structure": {"origin_choice": 2, "cell": {"a": 3.538, "c": 8.082}, "sites": [["Hf", "2c", 0.25, 0.25, 0.2643], ["Si", "2a", 0.75, 0.25, 0], [{"Se": 0.25, "S": 0.75}, "2c", 0.25, 0.25, 0.6217]], "relaxed_in": "r²SCAN+rVV10", "starting_structure": "one between the relaxed HfSiSe and HfSiS, both begun in the structure of HfSiSe, which is a measured one from the Crystallography Open Database"}, "ground_state": {"method": "r²SCAN+rVV10", "program": "dft", "energy_above_hull_meV_per_atom": 7}, "notes_on_the_results": {"notes": ["The mixing energy takes the end members on the cell's own k-points, and would be 7.0 meV per atom with them on their usual meshes. In our tests on small cells of metals, the k-points left errors of up to 4 meV per atom in the mixing energy.", "The structure is the supercell's average, in HfSiSe's symmetry, and the atoms lie up to 0.06 Å from its sites. A learned potential took the relaxation's first steps, and DFT finished it.", "The formation energy is relative to hcp Hf, diamond Si, orthorhombic S₈ and trigonal Se."]}, "run_times": {"this_property": ["r²SCAN+rVV10 single point, 13 runs (6 atoms): from 5 s (100 k-points, spin-polarised) to 17 s (1,250 k-points) on 4 vCPUs, summing to 2.1 min.", "r²SCAN+rVV10 single point (60 atoms, 5×5×5 k-mesh): 2.9 min on 16 vCPUs (AMD EPYC).", "r²SCAN+rVV10 relaxation, 3 runs (6 atoms): from 8 s (192 k-points, 6 steps) to 20 s (784 k-points, 7 steps) on 4 vCPUs, summing to 43 s.", "r²SCAN+rVV10 relaxation, 2 runs: 9 s (6 atoms, 864 k-points, 4 steps) and 3.1 min (60 atoms, 48 k-points, 5 steps) on 16 vCPUs (AMD EPYC).", "r²SCAN+rVV10 single point with band energies (6 atoms, 384 k-points, bands at 205 k-points): 3 s on one H100 GPU.", "r²SCAN+rVV10 single point with band energies, 6 runs (6 atoms): from 4 s (384 k-points, bands at 17 k-points) to 60 s (384 k-points, bands at 615 k-points) on 4 vCPUs, summing to 1.7 min.", "r²SCAN+rVV10 single point with band energies (6 atoms, 432 k-points, bands at 656 k-points): 9 s on 16 vCPUs (AMD EPYC).", "r²SCAN+rVV10 single point with density of states (6 atoms, 216 k-points, 1,728-point k-mesh for the density of states): 16 s on 4 vCPUs (Intel Xeon 6975P-C).", "r²SCAN+rVV10+SOC single point with density of states (6 atoms, 216 k-points, 1,728-point k-mesh for the density of states): 1.9 min on 4 vCPUs (AMD EPYC 9R45).", "r²SCAN+rVV10+SOC single point with band energies (6 atoms, 216 k-points, bands at 12 k-points): 21 s on 4 vCPUs (Intel Xeon 6975P-C).", "The learned potential PET-MAD, first guess at the structure, which DFT may not use (6 atoms): 11 s on 4 vCPUs (Intel Xeon).", "The learned potential PET-MAD, relaxations of the shaken end members, with the choice of their supercell, 2 runs: 27 s (60 atoms) and 46 s (120 atoms) on 4 vCPUs (AMD EPYC).", "HSE06 single point with band energies, 2 runs (6 atoms, bands at 7 k-points): 14 s (144 k-points) and 15 s (128 k-points) on 16 vCPUs (AMD EPYC).", "icet and the learned potential PET-MAD, search for a special quasirandom structure, and its relaxation to start DFT from (60 atoms): 44 s on 4 vCPUs (AMD EPYC).", "Together these used 2.4 vCPU-hours and 3 s of an H100.", "Of these, the runs added for a random alloy's supercell (methods run: r²SCAN+rVV10, a learned potential, HSE06) used 2.2 vCPU-hours and 3 s of an H100.", "A calculation may also rest on runs that weren't added for it.", "Its runs, timed or not, include those on its pure end members."]}}